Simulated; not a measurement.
{"title": "On chlorinated monoclinic HfO₂(-111), with 9.2 Cl per nm², one Hf atom takes 4 CH₃ in exchange for the surface's halide", "sort": "ligand exchange", "process": "A model of a step in thermal atomic layer etching. Materials and reagents are varied systematically, so this pair needn't be a known or workable etch.", "surface": "chlorinated monoclinic HfO₂(-111), with 9.2 Cl per nm². The reacting atom is one of the top Hf atoms, chosen for its bonds to Cl. As prepared it has 4 O and 3 Cl as neighbours, of which no Cl is terminal. But the starting surface here is a rebuilt form that a search found, 0.76 eV below the prepared one in r²SCAN+rVV10, in which the Hf atom has already come out onto the surface, 3.2 Å from its site, and has 5 Cl and 1 O as neighbours. Some O and Cl have also changed sites.", "notation": "Each energy is that of its equation's right side less the left, so it's negative where energy is released. What isn't in square brackets is a gas.", "series": [{"series": "On surfaces of HfO₂ that end in a halide, a metal atom takes 4 CH₃ in exchange for the surface's halide", "what_changes": "the face or the site", "here": "chlorinated monoclinic HfO₂(-111), with 9.2 Cl per nm²"}, {"series": "On chlorinated monoclinic HfO₂(-111), with 9.2 Cl per nm², one Hf atom takes 4 of an anionic ligand in exchange for the surface's halide", "what_changes": "the ligand", "here": "CH₃"}, {"series": "On chlorinated monoclinic HfO₂(-111), with 9.2 Cl per nm², one Hf atom takes one CH₃ after another", "what_changes": "their number", "here": 4}, {"series": "On chlorides, heavier halides and chlorinated surfaces, a metal atom takes as many CH₃ as its valence", "what_changes": "the surface", "here": "chlorinated monoclinic HfO₂(-111), with 9.2 Cl per nm²"}], "method": {"slab": "The slab was cut from the bulk crystal, with 3 trilayers, of which the lowest is held. Some of the top layer's O were each exchanged for two Cl, at places that were sought with the learned potential PET-MAD and ranked in r²SCAN+rVV10. Its back has the same ending, which is held too. For this record DFT relaxed all but the 42 held atoms of the slab's 120 (Hf₃₆O₆₀Cl₂₄), in a periodic cell of 11.87 by 12.09 Å at 114° (1.31 nm²) that is 30 Å high.", "dft": "Plane-wave PAW DFT in our DFT code, with a cutoff of 570 eV (around which the plane waves fade out), the Γ point alone, Gaussian smearing of 0.02 eV and a dipole correction. Each gas is one molecule in a box, at the same cutoff. Structures were converged on r²SCAN+rVV10's own forces, to 0.03 eV/Å unless a doubt says otherwise, by our optimiser, in which a learned potential only chooses the next point. Each energy is then a single point with a search for lower electronic states, magnetic ones included. The values in HSE06-D3(BJ), rev-vdW-DF2, RPBE and ωB97M-V are such single points on r²SCAN+rVV10's structures, and not those methods' own minima or saddles. RPBE has no dispersion term, so can put a state that dispersion binds, as it does a large adsorbed molecule, far too high.", "search": "Each changed surface was searched with the potential PET-MAD-S 1.6, learned from r²SCAN without spin, with D3(BJ) added, in 288 to 528 relaxations from random starts, short hot dynamics, ligands placed anew and hops of anions. Only forms in which every ligand is whole and bonded to the reacting atom, and no other metal atom has moved by over 1.6 Å, were counted. Those counts include a deeper search, from new starts and with more moves of anions, for the starting surface, the surface with 3 CH₃ on its Hf atom and 3 Cl fewer, the surface with 4 CH₃ on its Hf atom and 4 Cl fewer and the surface without its Hf atom and 4 Cl. The prepared surface stays the start unless DFT puts another form over 0.1 eV lower. The vacancy was also searched without the limit on moves, which gained 0.1 eV at most. More starts were then made from these states' forms and their relatives' (with other ligands, or more or fewer, on this slab or a like one), and most were first relaxed and ranked with a second learned potential. Such a start led DFT to the given form of [the starting surface], [the surface with 3 CH₃ on its Hf atom and 3 Cl fewer] and [the surface with 4 CH₃ on its Hf atom and 4 Cl fewer]. This record's counts and times leave out that ranking, and the starts that weren't kept. Molecules' shapes and spins were searched with the learned potential OrbMol-v2. DFT relaxed the lowest one or few of each, and its own lowest is given. A lower form may exist."}, "known_errors": ["This sort missed our check against the temperatures at which chlorosilanes and TiCl₄ begin to etch fluoride powders, which tests only an order. Over 17 cases, the energy of an atom's whole removal from one flat face in r²SCAN+rVV10 put 28 of 38 like pairs (74%) in the measured order, where the mark was 75% and chance gives 50%. Those cases rest on seven slabs, and no other ligand or sort of surface was tested.", "A search with twice the effort and another seed led DFT to a form of one of the changed surfaces over 0.1 eV lower in 11 of 46 repeated cases (by up to 1.33 eV). Those repeats were made without any deeper search. On halides, slabs with 1.5 to 2.1 times the atoms changed 12 cases' energies by 0.076 eV on average (2.1% of their mean size), and by at most 0.22. VASP, on the same structures and where it found the same total moments, changed 26 cases' energies by 0.035 eV on average (1.3% of their mean size), and by at most 0.18. A finer k-mesh changed 24 cases' energies by 0.007 eV on average (0.2% of their mean size), and by at most 0.08.", "With two or more ligands on the atom, one search alone can miss a far lower form. ", "Molecules and crystals passed our check of the changes between like cases, against measured or tabulated enthalpies, which include the vibrations that these energies lack. r²SCAN+rVV10's mean errors, with their shares of the enthalpies' mean size, were 0.17 eV (5%) for 19 sublimations of halides, 0.10 eV (9%) for 13 gaseous dimers and adducts, 0.31 eV (33%) for 9 gas reactions that each exchange two to four F for Cl (half of it from InF₃ alone) and 0.33 eV (35%) for 4 reactions that form gaseous acetylacetonates. In the first two groups its values mostly lie above the enthalpies. On r²SCAN+rVV10's structures the four shares were 4, 8, 50 and 52% in HSE06-D3(BJ); 11, 10, 39 and 46% in rev-vdW-DF2; 43, 42, 41 and 53% in RPBE; 4, 5, 35 and 24% in ωB97M-V.", "Energies are electronic ones, extrapolated to no smearing, with no zero-point, thermal or entropy terms and no spin–orbit coupling. They hold for this slab and coverage, and the slab's size wasn't varied for this case.", "These are differences between minima. No barrier was calculated, nor any decomposition of the ligands, and each gas is the one written molecule, though some would condense or form larger ones."], "doubts": ["Its Cl are crowded, as close as about 3 Å, so taking one off also releases strain."], "values": [{"quantity": "energy to take up the last ligand from its acid", "definition": "[the surface with 3 CH₃ on its Hf atom and 3 Cl fewer] + CH₄ → [the surface with 4 CH₃ on its Hf atom and 4 Cl fewer] + HCl", "eV": {"r²SCAN+rVV10": 2.53, "HSE06-D3(BJ)": 2.53, "rev-vdW-DF2": 2.44, "RPBE": 2.42, "ωB97M-V": 2.46}, "agreement": "The 4 methods with dispersion agree on the sign, and span 0.09 eV, or 4% of r²SCAN+rVV10's value. RPBE, without dispersion, has the same sign as r²SCAN+rVV10."}, {"quantity": "energy for the atom to leave with its ligands", "definition": "[the surface with 4 CH₃ on its Hf atom and 4 Cl fewer] → [the surface without its Hf atom and 4 Cl] + Hf(CH₃)₄", "eV": {"r²SCAN+rVV10": 2.08, "HSE06-D3(BJ)": 2.21, "rev-vdW-DF2": 1.67, "ωB97M-V": 2.29}}, {"quantity": "energy for the atom to leave as its plain halide", "definition": "[the starting surface] → [the surface without its Hf atom and 4 Cl] + HfCl₄", "eV": {"r²SCAN+rVV10": 2.27, "HSE06-D3(BJ)": 2.53, "rev-vdW-DF2": 1.85, "RPBE": 0.02, "ωB97M-V": 2.51}, "agreement": "The 4 methods with dispersion agree on the sign, and span 0.68 eV, or 30% of r²SCAN+rVV10's value."}, {"quantity": "energy of the whole removal from this site", "definition": "[the starting surface] + 4 CH₄ → [the surface without its Hf atom and 4 Cl] + Hf(CH₃)₄ + 4 HCl", "eV": {"r²SCAN+rVV10": 11.37, "HSE06-D3(BJ)": 11.38, "rev-vdW-DF2": 10.63, "RPBE": 8.68, "ωB97M-V": 11.34}, "agreement": "The 4 methods with dispersion agree on the sign, and span 0.75 eV, or 7% of r²SCAN+rVV10's value. RPBE, without dispersion, has the same sign as r²SCAN+rVV10."}], "notes": ["In the search for the surface with 3 CH₃ on its Hf atom and 3 Cl fewer, the learned potential met a form 1.74 eV below the given one, in which a ligand broke up or bonded to another atom than a metal's, and which DFT didn't calculate. That potential is unreliable where electrons pass to such a metal: it put a hydride on ZrF₄ 2.2 eV lower with its H moved to an F, which in r²SCAN+rVV10 is 2.7 eV higher.", "With 3 CH₃, a form with a ligand on a neighbouring atom may lie lower.", "In the search for the surface with 4 CH₃ on its Hf atom and 4 Cl fewer, the learned potential met a form 1.49 eV below the given one, in which a ligand broke up or bonded to another atom than a metal's, and which DFT didn't calculate. That potential is unreliable where electrons pass to such a metal: it put a hydride on ZrF₄ 2.2 eV lower with its H moved to an F, which in r²SCAN+rVV10 is 2.7 eV higher.", "With 4 CH₃, a form with a ligand on a neighbouring atom may lie lower.", "With 4 CH₃, a ligand is mainly bonded to a neighbouring Hf atom.", "Around the vacancy, 1 of the surface's own O has changed site. That state's energy includes this, on which the methods can differ much."], "states": {"about": "All of these are r²SCAN+rVV10's, unless a key names another method. An atom's number is its place in the cell, and a bonded neighbour is any atom within about 1.3 times the sum of the covalent radii. A slab's gap and edges are those of the whole thin slab at its k-points, surface states and underside included, so they aren't the material's own. Where a molecule has no bound empty level, its LUMO is a state of its box. The dipole is the whole cell's, and is positive where its positive end is on top. Numbers differ from state to state. Positions are those of the reacting atom, its ligands and their bonded neighbours, or of the atoms around a vacancy, with the vacuum along +z.", "each": [{"state": "the starting surface", "formula": "Hf₃₆O₆₀Cl₂₄", "other_starts_relaxed_by_dft_lie_higher_by_eV": [0.72, 0.72, 0.75, 0.76], "bonded_neighbours_Å": {"Hf107": "O104 2.06, Cl109 2.29, Cl110 2.34, Cl120 2.50, Cl114 2.52, Cl116 2.86"}, "bonds_that_tie_it_to_the_surface_Å": {"Hf107": [2.06, 2.5, 2.52, 2.86]}, "bader_charges_e": {"Hf107": 2.5}, "gap_eV": {"r²SCAN+rVV10": 3.55, "HSE06-D3(BJ)": 4.51}, "band_edges_from_the_vacuum_eV": {"r²SCAN+rVV10": {"highest_filled": -7.9, "lowest_empty": -4.36}, "HSE06-D3(BJ)": {"highest_filled": -8.5, "lowest_empty": -4.0}}, "dipole_e_Å": -0.1, "positions_Å": "O104 6.71 9.08 15.71; Hf107 6.29 8.54 17.65; Cl109 7.94 8.76 19.23; Cl110 4.61 7.65 19.00; Cl114 7.03 6.25 16.92; Cl116 3.93 8.69 16.04; Cl120 5.54 10.93 17.63"}, {"state": "the surface with 3 CH₃ on its Hf atom and 3 Cl fewer", "formula": "Hf₃₆C₃H₉O₆₀Cl₂₁", "other_starts_relaxed_by_dft_lie_higher_by_eV": [0.58, 0.68, 0.68, 1.03, 1.03, 1.03, 1.03], "bonded_neighbours_Å": {"Hf107": "O104 2.10, C118 2.18, C122 2.21, C126 2.30, H127 2.34, Cl112 2.60, Cl114 2.88"}, "bonds_that_tie_it_to_the_surface_Å": {"Hf107": [2.1, 2.6, 2.88]}, "ligands'_bonds_to_metal_atoms_Å": ["CH₃: C118–Hf107 2.18", "CH₃: C122–Hf107 2.21", "CH₃: C126–Hf101 2.60, C126–Hf107 2.30"], "rise_from_its_starting_place_Å": -0.04, "bader_charges_e": {"Hf107": 2.4, "C118": -0.55, "C122": -0.51, "C126": -0.66, "sum over the ligands": -1.62}, "gap_eV": {"r²SCAN+rVV10": 2.96, "HSE06-D3(BJ)": 3.92}, "dipole_e_Å": 0.24}, {"state": "the surface with 4 CH₃ on its Hf atom and 4 Cl fewer", "formula": "Hf₃₆C₄H₁₂O₆₀Cl₂₀", "other_starts_relaxed_by_dft_lie_higher_by_eV": [0.56, 0.56, 0.62, 1.88, 1.88, 1.93, 2.03], "bonded_neighbours_Å": {"Hf107": "O104 2.10, C117 2.18, C125 2.20, C121 2.23, C129 2.76, Cl113 2.95"}, "bonds_that_tie_it_to_the_surface_Å": {"Hf107": [2.1, 2.95]}, "ligands'_bonds_to_metal_atoms_Å": ["CH₃: C117–Hf107 2.18", "CH₃: C121–Hf107 2.23", "CH₃: C125–Hf107 2.20", "CH₃: C129–Hf89 2.31, C129–Hf107 2.76"], "rise_from_its_starting_place_Å": 0.06, "bader_charges_e": {"Hf107": 2.37, "C117": -0.54, "C121": -0.6, "C125": -0.52, "C129": -0.48, "sum over the ligands": -2.2}, "gap_eV": {"r²SCAN+rVV10": 3.02, "HSE06-D3(BJ)": 3.97}, "band_edges_from_the_vacuum_eV": {"r²SCAN+rVV10": {"highest_filled": -6.76, "lowest_empty": -3.74}, "HSE06-D3(BJ)": {"highest_filled": -7.36, "lowest_empty": -3.38}}, "dipole_e_Å": 0.33, "positions_Å": "Hf89 7.80 5.41 14.65; O104 6.69 9.12 15.67; Hf107 6.38 8.76 17.71; Cl113 3.88 8.84 16.14; C117 7.92 8.69 19.25; H118 7.90 7.67 19.67; H119 7.58 9.36 20.06; H120 8.95 8.93 19.02; C121 5.67 10.87 17.89; H122 4.96 10.69 18.72; H123 5.17 11.64 17.30; H124 6.55 11.36 18.32; C125 4.82 7.70 18.86; H126 5.31 7.35 19.77; H127 4.00 8.36 19.17; H128 4.36 6.84 18.38; C129 7.11 6.31 16.67; H130 7.90 7.05 16.90; H131 7.09 5.61 17.50; H132 6.11 6.73 16.53"}, {"state": "CH₄", "formula": "CH₄", "bonded_neighbours_Å": {"H1": "C2 1.09"}, "bader_charges_e": {"H1": -0.01, "C2": 0.02}}, {"state": "HCl", "formula": "HCl", "bonded_neighbours_Å": {"H1": "Cl2 1.28"}, "bader_charges_e": {"H1": 0.29, "Cl2": -0.29}}, {"state": "the surface without its Hf atom and 4 Cl", "formula": "Hf₃₅O₆₀Cl₂₀", "other_starts_relaxed_by_dft_lie_higher_by_eV": [0.0, 0.34, 0.34, 0.5], "bonded_neighbours_Å": {"Cl115": "Hf94 2.48, Hf101 2.60", "O104": "Hf88 1.93, Hf101 1.98", "Hf101": "O104 1.98, O98 1.98, O77 2.00, O93 2.15, O87 2.29, Cl115 2.60", "Hf94": "O99 2.06, O85 2.11, O82 2.12, O93 2.16, O73 2.22, Cl115 2.48, Cl111 2.68", "Cl108": "Hf59 2.53, Hf89 2.55", "Cl109": "Hf95 2.54, Hf100 2.62", "Hf89": "O105 2.04, O80 2.05, O85 2.20, O83 2.25, O71 2.34, Cl114 2.38, Cl108 2.55", "Hf88": "O104 1.93, O84 2.08, O92 2.14, O79 2.20, O72 2.24, O87 2.26, Cl113 2.69"}, "gap_eV": {"r²SCAN+rVV10": 3.48, "HSE06-D3(BJ)": 4.45}, "dipole_e_Å": 0.34, "positions_Å": "Hf88 2.24 9.04 14.48; Hf89 7.80 5.41 14.71; Hf94 8.46 9.37 14.71; Hf101 5.12 10.62 14.81; O104 3.85 9.27 15.52; Cl108 5.81 6.82 13.96; Cl109 3.71 5.14 16.27; Cl115 6.57 9.03 16.29"}, {"state": "Hf(CH₃)₄", "formula": "HfC₄H₁₂", "bonded_neighbours_Å": {"Hf1": "C10 2.19, C6 2.19, C14 2.19, C2 2.19"}, "bader_charges_e": {"Hf1": 2.28, "C2": -0.54, "C6": -0.54, "C10": -0.54, "C14": -0.54}, "homo_lumo_gap_eV": {"r²SCAN+rVV10": 5.08, "HSE06-D3(BJ)": 6.06}, "positions_Å": "Hf1 8.28 8.61 8.86; C2 7.05 6.81 9.03; H3 7.47 6.09 9.75; H4 6.03 7.04 9.38; H5 6.95 6.29 8.08; C6 7.37 9.99 7.41; H7 7.28 9.53 6.42; H8 6.37 10.30 7.72; H9 7.97 10.90 7.30; C10 8.41 9.60 10.82; H11 7.42 9.87 11.20; H12 8.87 8.95 11.57; H13 9.00 10.52 10.77; C14 10.29 8.07 8.19; H15 10.29 7.67 7.17; H16 10.97 8.93 8.20; H17 10.75 7.30 8.83"}, {"state": "HfCl₄", "formula": "HfCl₄", "bonded_neighbours_Å": {"Hf1": "Cl5 2.30, Cl4 2.30, Cl2 2.30, Cl3 2.30"}, "bader_charges_e": {"Hf1": 2.39, "Cl5": -0.6}}]}, "run_times": ["r²SCAN+rVV10 relaxation in our DFT code, with the learned potential PET-MAD choosing the steps, 33 runs (115 to 132 atoms): 49 to 321 s each on 16 vCPUs (AMD EPYC, AMD EPYC 9755, Intel Xeon).", "r²SCAN+rVV10 single point in our DFT code, with a search for lower electronic states, 33 runs (115 to 132 atoms): 109 to 557 s each on 16 vCPUs (AMD EPYC, AMD EPYC 9755, Intel Xeon).", "search for low forms with the learned potential PET-MAD and D3(BJ), 10 runs (115 to 132 atoms): 1,049 to 3,705 s each on 16 vCPUs (AMD EPYC, Intel Xeon).", "search for low forms with the learned potential PET-MAD and D3(BJ), 3 runs (115 to 120 atoms): 1,703 to 2,134 s each on 32 vCPUs (AMD EPYC, Intel Xeon).", "rev-vdW-DF2 single point in our DFT code, with a search for lower electronic states, 5 runs (115 to 132 atoms): 59 to 225 s each on 16 vCPUs (AMD EPYC, AMD EPYC 9755).", "RPBE single point in our DFT code, with a search for lower electronic states, 5 runs (115 to 132 atoms): 42 to 152 s each on 16 vCPUs (AMD EPYC, AMD EPYC 9755).", "HSE06-D3(BJ) single point in our DFT code, with a search for lower electronic states, 3 runs (120 to 132 atoms): 22 to 27 s each on one H100.", "ωB97M-V single point in our DFT code, with a search for lower electronic states, 3 runs (120 to 132 atoms): 70 to 77 s each on one H100.", "search for a molecule's low forms with the learned potential OrbMol-v2, 4 runs (2 to 17 atoms): 9 to 46 s each on 8 vCPUs (AMD EPYC, Intel Xeon).", "r²SCAN+rVV10 relaxation of a molecule in our DFT code, with the learned potential OrbMol-v2 choosing the steps, 4 runs (2 to 17 atoms): 12 to 26 s each on 16 vCPUs (AMD EPYC).", "r²SCAN+rVV10 single point of a molecule in our DFT code, with a search for lower electronic states, 4 runs (2 to 17 atoms): 34 to 92 s each on 8 vCPUs (AMD EPYC).", "rev-vdW-DF2 single point of a molecule in our DFT code, with a search for lower electronic states, 4 runs (2 to 17 atoms): 21 to 53 s each on 8 vCPUs (AMD EPYC).", "RPBE single point of a molecule in our DFT code, with a search for lower electronic states, 4 runs (2 to 17 atoms): 9 to 34 s each on 8 vCPUs (AMD EPYC).", "HSE06-D3(BJ) single point of a molecule in our DFT code, with a search for lower electronic states, 2 runs (2 to 5 atoms): 17 to 21 s each on 8 vCPUs (AMD EPYC).", "ωB97M-V single point of a molecule in our DFT code, with a search for lower electronic states, 2 runs (2 to 5 atoms): 60 to 72 s each on 8 vCPUs (AMD EPYC).", "HSE06-D3(BJ) single point in our DFT code, with a search for lower electronic states (115 atoms): 23 s on one H200.", "ωB97M-V single point in our DFT code, with a search for lower electronic states (115 atoms): 60 s on one H200.", "HSE06-D3(BJ) single point of a molecule in our DFT code, with a search for lower electronic states, 2 runs (5 to 17 atoms): 12 s each on one H100.", "ωB97M-V single point of a molecule in our DFT code, with a search for lower electronic states, 2 runs (5 to 17 atoms): 16 to 21 s each on one H200.", "HSE06-D3(BJ) single point in our DFT code, with a search for lower electronic states (115 atoms): 547 s on 16 vCPUs (AMD EPYC).", "ωB97M-V single point in our DFT code, with a search for lower electronic states (115 atoms): 2,744 s on 16 vCPUs (AMD EPYC)."]}